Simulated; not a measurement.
{"formula": "Bi6TiO8(PO4)2", "space_group": "C2", "property": "Bader charges", "method": {"name": "r²SCAN, with Bader's analysis of the density", "program": "our DFT code", "known_error": "In our tests on over 100 crystals, our DFT code's and VASP's mean charges of an element differed by 0.01 e in the median, and by about 0.3 e at most, in perchlorates, where our DFT code's match a calculation with all the electrons."}, "notes": ["Sites are numbered by element in the order of the structure's list, and are given only where an element's atoms differ by 0.05 e or more.", "A Bader charge is not an oxidation state: in a salt it's usually smaller, and in an alloy it also counts how the atoms share the space.", "Our own script averages the atoms' charges, and gives any maximum of the density on a bond between two like atoms of a non-metal or metalloid to those atoms.", "The values leave out spin–orbit coupling."], "values": {"mean_charges_e": {"Bi": 2.01, "Ti": 2.38, "P": 3.85, "O": -1.38}, "charges_of_unlike_sites_e": {"O1": -1.24, "O2": -1.25, "O3": -1.55, "O4": -1.21, "O5": -1.49, "O6": -1.54, "O7": -1.23, "O8": -1.24, "O9": -1.56}, "mean_basin_volumes_Å3": {"Bi": 18.4, "Ti": 7.0, "P": 2.9, "O": 13.9}}, "structure": {"cell": {"a": 15.32, "b": 5.401, "c": 11.311, "beta": 132.47}, "sites": [["Bi", "4c", 0.0108, 0, 0.6779], ["Bi", "4c", 0.161, 0.4523, 0.9857], ["Bi", "4c", 0.1615, 0.4982, 0.6524], ["Ti", "2a", 0, 0.0185, 0], ["P", "4c", 0.1421, 0.5344, 0.2712], ["O", "2b", 0, 0.254, 0.5], ["O", "2b", 0, 0.7428, 0.5], ["O", "4c", 0.0671, 0.5187, 0.3156], ["O", "4c", 0.0878, 0.0715, 0.9439], ["O", "4c", 0.1017, 0.7726, 0.1633], ["O", "4c", 0.1143, 0.3101, 0.1638], ["O", "4c", 0.1681, 0.2652, 0.8178], ["O", "4c", 0.1725, 0.7612, 0.8224], ["O", "4c", 0.2253, 0.0567, 0.5912]], "relaxed_in": "r²SCAN", "starting_structure": "a calculated one from the Materials Project"}, "ground_state": {"method": "r²SCAN", "program": "our DFT code", "energy_above_hull_meV_per_atom": 0, "magnetic_order": "none"}, "notes_on_the_results": {"notes": ["The remaining notes are on the crystal's structure and ground state.", "Without spin–orbit coupling, a wide gap in r²SCAN of an oxide of Bi is typically within about 10% of the measured edge of absorption."]}, "run_times": {"this_property": ["Our DFT code, r²SCAN single point with Bader charges (25 atoms, 144 k-points): 23 s on 16 vCPUs (AMD EPYC)."]}}